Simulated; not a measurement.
{"formula": "Sr2La2CoW2O12", "space_group": "R-3m", "property": "surface energy and band edges", "of": {"face": "(1 0 -1 7)", "termination": "2 O, with 2 O at 0.56 Å beneath it as cut"}, "method": {"name": "r²SCAN+U (U = 2.3 eV on Co and 3 eV on W) on a slab", "program": "dft"}, "notes": ["The cut isn't flat, but goes round some atoms.", "The cut breaks 14.9 La–O (2.66 to 2.80 Å), 12.4 Sr–O (2.60 to 3.07 Å) and 5.0 Co–O (2.03 Å) bonds per nm², for the two new faces together.", "The slab is bare and stoichiometric. A learned potential (PET-OMat) chose its cut and starting positions, from which r²SCAN+U relaxed it, with its middle held.", "The values leave out spin–orbit coupling.", "The remaining notes are on the crystal's structure and ground state.", "In our tests on oxides, the gap in r²SCAN with a U missed measured ones by 0.5 eV on average, and was about as often too wide as too narrow.", "r²SCAN+U can choose the wrong magnetic order, or give one to a crystal that really has none."], "caution": "Some of these results are doubtful; see the notes after them.", "structure": {"cell": {"a": 5.587, "c": 26.792}, "sites": [["Sr", "6c", 0, 0, 0.1356], ["La", "6c", 0, 0, 0.2923], ["Co", "3a", 0, 0, 0], ["W", "6c", 0, 0, 0.4222], ["O", "18h", 0.1558, 0.8442, 0.6261], ["O", "18h", 0.165, 0.835, 0.212]], "relaxed_in": "r²SCAN+U (U = 2.3 eV on Co and 3 eV on W)", "starting_structure": "a calculated one from the Open Quantum Materials Database", "slab": {"atoms": 114, "thickness_A": 18.0, "surface_cell": {"a": 5.59, "b": 14.66, "gamma": 101.0}}}, "values": {"surface_energy_J_per_m2": null, "ionisation_energy_eV": null, "electron_affinity_eV": null}, "ground_state": {"method": "r²SCAN+U", "program": "dft", "energy_above_hull_meV_per_atom": 37, "magnetic_order": "ferromagnetic", "kind_of_order_is_decided_in_this_method": false}, "notes_on_the_results": {"notes": ["More than 3.5 Å below the face, neighbouring atoms move 0.7 Å against each other as the slab relaxes, so it may no longer be a piece of this crystal. So its figures are unreliable, and none is given as a value.", "In the slab's middle, the orbitals that have a U started from the crystal's own filling. Near its faces they went on from a thinner slab's, which had started from that too. The free atoms were slightly shaken. Some or all of the outer Co ions ended in another filling than the crystal's. The outer ions' other fillings weren't searched, and one may lie lower.", "The remaining notes are on the crystal's structure and ground state.", "The magnetic order is undecided, since the lowest states are too close to rank with confidence."], "on_the_method": {"known_error": "None applies, since it gives no value."}}, "run_times": {"this_property": ["The learned potential PET-OMat, first guess at the structure, which DFT may not use (19 atoms): 9 s on 4 vCPUs (AMD EPYC).", "The learned potential PET-OMat, screening and relaxations of candidate slabs, 4 runs: from 2.4 min (at most 96 atoms, 1 face) to 8.2 min (at most 96 atoms, 12 faces) on 16 vCPUs, summing to 21 min.", "r²SCAN+U relaxation in a fixed cell, 6 runs (spin-polarised): from 41 s (19 atoms, 48 k-points, 7 steps) to 8.9 min (114 atoms, 6 k-points, cell with vacuum, 9 steps) on 16 vCPUs (AMD EPYC), summing to 19 min.", "r²SCAN+U single point, 3 runs (19 atoms, spin-polarised): from 24 s (48 k-points) to 59 s (96 k-points) on 4 vCPUs (AMD EPYC), summing to 2.1 min.", "r²SCAN+U single point, 6 runs (spin-polarised, cell with vacuum): from 30 s (38 atoms, 9 k-points) to 7.7 min (95 atoms, 16 k-points) on 16 vCPUs (AMD EPYC), summing to 16 min.", "r²SCAN+U single point with band energies, 2 runs (spin-polarised, cell with vacuum): 2.9 min (57 atoms, 16 k-points, bands at 38 k-points) and 8.5 min (114 atoms, 8 k-points, bands at 22 k-points) on 16 vCPUs (AMD EPYC).", "r²SCAN+U single point with band energies (19 atoms, 32 k-points, bands at 1 k-point, spin-polarised): 15 s on 4 vCPUs (AMD EPYC).", "HSE06 single point (19 atoms, 32 k-points, spin-polarised): 27 s on 16 vCPUs (AMD EPYC).", "HSE06 single point (38 atoms, 9 k-points, spin-polarised, cell with vacuum): 42 min on 16 vCPUs (AMD EPYC).", "r²SCAN+U single point, unfinished (95 atoms, 60 k-points, spin-polarised, cell with vacuum): 18 min on 32 vCPUs (AMD EPYC).", "Together these used 39 vCPU-hours.", "These runs were for 3 cuts of its faces together."]}}